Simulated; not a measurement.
{"formula": "GeAs", "space_group": "R3m", "property": "one free layer's structure and bands, and the energy to peel it off the crystal", "method": {"name": "r²SCAN+rVV10, with HSE06 for the gap that is marked so", "program": "dft", "known_error": "In our tests its exfoliation energies lay within the wide scatter of measurements for three crystals and 35% under the one measurement for a fourth, the gaps of 11 monolayers were on average a fifth narrower than tunnelling spectra give on a substrate (which itself narrows them), and the ionisation energies of three dichalcogenides were within 0.15 eV of the usual values on a substrate, so that with the narrow gaps their affinities came out 0.4 to 0.6 eV too large, while wide-gap BN's ionisation energy was 1.5 eV too small. Those tests were all without HSE06."}, "notes": ["The layer's values leave out spin–orbit coupling.", "The layer was relaxed with about 14 Å of vacuum between its images, keeping its symmetry, and wasn't tested for distortions or unstable vibrations. Its cell is converged to about 0.3% by its stress, with any steps made between relaxations in fixed cells.", "The space group and the ground state are the bulk crystal's, as are the sizes of the errors in the later notes, though their warnings about the method hold for the layer too."], "caution": "Some of these results are doubtful; see the notes after them.", "values": {"exfoliation_energy_meV_per_Å2": 17.5, "exfoliation_energy_meV_per_atom": 54, "layer_band_gap_eV": 1.57, "layer_gap_is_direct": false, "layer_least_direct_gap_eV": 2.17, "layer_valence_top_at": "Γ", "layer_conduction_bottom_at": "M", "layer_band_gap_hse06_eV": 1.95, "layer_ionisation_energy_eV": 5.65, "layer_electron_affinity_eV": 4.08, "layer_magnetic_order": "none", "layer_thickness_between_outermost_nuclei_Å": 4.7, "layer_strain_when_freed_percent": -0.3, "layer_spacing_in_the_crystal_Å": 7.86, "shortest_contact_between_layers_Å": 3.84}, "structure": {"free_layer": {"layer_group_in_its_standard_setting": "p-6m2", "cell": {"a": 3.752, "b": 3.752, "gamma": 120.0}, "columns": ["element", "x", "y", "height_Å"], "atoms": [["Ge", 0.0, 0.0, -1.226], ["Ge", 0.0, 0.0, 1.226], ["As", 0.3333, 0.6667, -2.352], ["As", 0.3333, 0.6667, 2.352]], "relaxed_in": "r²SCAN+rVV10"}, "bulk_crystal": {"cell": {"a": 3.765, "c": 23.579}, "sites": [["Ge", "3a", 0, 0, 0], ["Ge", "3a", 0, 0, 0.104], ["As", "3a", 0, 0, 0.2858], ["As", "3a", 0, 0, 0.485]], "relaxed_in": "r²SCAN+rVV10", "starting_structure": "a calculated one from the Alexandria database"}}, "ground_state": {"method": "r²SCAN+rVV10", "program": "dft", "energy_above_hull_meV_per_atom": 20, "magnetic_order": "none"}, "notes_on_the_results": {"notes": ["Where the edges lie is less sure than the gap, since other valleys may come close.", "In HSE06, by the DFT code, at the same positions and without spin–orbit coupling, the layer's gap is 1.95 eV, indirect by 0.60 eV. The crystal's gap in HSE06 is 0.21 eV.", "The shortest contact between the crystal's layers is As–As, which may be partly a chemical bond, unlike those in the van der Waals crystals of our tests.", "The remaining notes are on the crystal's structure and ground state.", "The crystal's relaxation began in space group Cm with 4 atoms in the primitive cell, and ended within 0.03 Å of the higher symmetry of space group R3m.", "The crystal lies 20 meV per atom above another structure of this formula, one from the Materials Project in space group C2/m.", "The ground state's bands, in r²SCAN+rVV10, touch or overlap only slightly, and that functional can close a real gap."]}, "run_times": {"this_property": ["r²SCAN+rVV10 single point, 3 runs (4 atoms): from 7 s (36 k-points, cell with vacuum) to 39 s (2,025 k-points) on 4 vCPUs (AMD EPYC), summing to 57 s.", "r²SCAN+rVV10 single point (4 atoms, 2,025 k-points): 28 s on 16 vCPUs (AMD EPYC).", "r²SCAN+rVV10 relaxation in a fixed cell, 3 runs (4 atoms, 225 k-points, cell with vacuum): from 10 s to 13 s (both of those: 4 steps) on 4 vCPUs (AMD EPYC), summing to 34 s.", "r²SCAN+rVV10 single point with band energies, 3 runs (4 atoms, 36 k-points, cell with vacuum): from 8 s (bands at 10 k-points) to 15 s (bands at 56 k-points) on 4 vCPUs (AMD EPYC), summing to 35 s.", "HSE06 single point with band energies, 3 runs (4 atoms): from 17 s (72 k-points, bands at 1 k-point, cell with vacuum) to 22 s (196 k-points, bands at 3 k-points) on 16 vCPUs (AMD EPYC), summing to 61 s.", "Together these used 32 vCPU-minutes."]}}